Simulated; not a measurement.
{"formula": "ZrPd8Zn2", "space_group": "C2/m", "property": "electric field gradients and quadrupole couplings", "method": {"name": "r²SCAN", "program": "our DFT code", "known_error": "In our tests on 74 crystals, 83 quadrupole couplings of various elements lay typically 10% from the measured ones, and within 25% four times in five, though small ones can be far off."}, "notes": ["The gradients are for atoms at rest. Vzz is the tensor's principal value of largest size. A coupling is the size of eQVzz/h, for the isotope's tabulated quadrupole moment Q (Stone, IAEA, INDC(NDS)-0833, 2021). A site's number counts its element's sites in the structure's order."], "caution": "Some of these results are doubtful; see the notes after them.", "values": {"sites": {"Zr": {"Vzz_1e21_V_per_m2": -0.55, "asymmetry": 0.63, "isotope": "91Zr", "quadrupole_coupling_size_MHz": 2.35, "highest_NQR_line_MHz": 0.662}, "Pd1": {"Vzz_1e21_V_per_m2": 4.29, "asymmetry": 0.6, "isotope": "105Pd", "quadrupole_coupling_size_MHz": 68.4, "highest_NQR_line_MHz": 19.3}, "Pd2": {"Vzz_1e21_V_per_m2": 5.45, "asymmetry": 0.31, "isotope": "105Pd", "quadrupole_coupling_size_MHz": 87.0, "highest_NQR_line_MHz": 25.6}, "Pd3": {"Vzz_1e21_V_per_m2": -7.39, "asymmetry": 0.54, "isotope": "105Pd", "quadrupole_coupling_size_MHz": 118, "highest_NQR_line_MHz": 33.7}, "Pd4": {"Vzz_1e21_V_per_m2": -5.36, "asymmetry": 0.54, "isotope": "105Pd", "quadrupole_coupling_size_MHz": 85.6, "highest_NQR_line_MHz": 24.4}, "Zn": {"Vzz_1e21_V_per_m2": -1.9, "asymmetry": 0.23, "Vzz_axis": "at 25° to its shortest bond (to Pd)", "isotope": "67Zn", "quadrupole_coupling_size_MHz": 5.61, "highest_NQR_line_MHz": 1.67}}}, "structure": {"cell": {"a": 13.889, "b": 4.033, "c": 6.242, "beta": 108.04}, "sites": [["Zr", "2a", 0, 0, 0], ["Pd", "4i", 0.1002, 0, 0.4645], ["Pd", "4i", 0.1817, 0, 0.9251], ["Pd", "4i", 0.3558, 0, 0.7988], ["Pd", "4i", 0.4563, 0, 0.2728], ["Zn", "4i", 0.2777, 0, 0.352]], "relaxed_in": "r²SCAN", "starting_structure": "a calculated one from the Alexandria database"}, "ground_state": {"method": "r²SCAN", "program": "our DFT code", "energy_above_hull_meV_per_atom": 58, "magnetic_order": "none"}, "notes_on_the_results": {"notes": ["The gradient at Pd1, Pd2, Pd3 and Pd4 is what is left of large parts that cancel. In our repeats of gradients over 0.3 × 10²¹ V/m² that passed our other checks, our DFT code's and VASP's sizes differed by over a quarter at 3 of 36 sites of Pd and 12 of 55 of Pt.", "At Zr, Pd1, Pd2, Pd3 and Pd4, a coarser mesh of k-points may change the gradient by up to a quarter, or by 0.04 × 10²¹ V/m² where it is small."]}, "run_times": {"this_property": ["Our DFT code, r²SCAN single point with electric field gradients, 2 runs (11 atoms): 20 s (576 k-points) and 47 s (1,250 k-points) on 16 vCPUs (Intel Xeon)."]}}